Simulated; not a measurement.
{"property": "binding of a point defect to a dislocation", "host": "ZnS", "host_structure": "zinc-blende", "dislocation": "30° Shockley partial", "burgers_vector": "1/6⟨112⟩, 2.20 Å long", "line": "⟨110⟩", "glide_plane": "{111}", "core": "S core", "form": "glide set, unreconstructed", "defect": "P in place of S", "series": ["Substitutes for S, and its vacancy, at the 30° Shockley partial (S core) in ZnS, by defect", "P in place of S at the dislocations of ZnS, by dislocation"], "definition": "The defect's energy in the perfect crystal less that at its best place found at the core, each over the same cell without it, so that a positive value means attraction. The defect is defined by the atoms added and removed, and may take any shape. The main value has the Fermi level at the middle of each method's own gap, and on each side the charge that HSE06 makes stable there, among those found. The cores' own bands keep their filling.", "cell": "A periodic cell of 576 atoms, 15.2 Å long along the line, has two straight dislocations of opposite sign, joined by a ribbon of intrinsic stacking fault. Each lies 18 Å from the nearest other, and the cell was strained to cancel its mean stress, except along the line. The two cores are chemically unlike, and can carry opposite charges, which shifts each one's electrostatic potential. One dislocation takes the defect.", "method": "Plane-wave PAW DFT in our DFT code, at 0 K, with no vibrations or spin–orbit coupling. Every run has a cutoff of 330 eV (the middle of its fade, and below the program's default for many elements) and Gaussian smearing of 0.01 eV. r²SCAN relaxed the structures, at its own lattice. The values in HSE06 and a dielectric-dependent r²SCAN hybrid (18.4% exact exchange, which is 1/ε∞ in r²SCAN) are single points on those. Each supercell's energy follows our DFT code's search for lower electronic states, magnetic ones included. The reference is a perfect supercell of 576 atoms with the same length along the line. Forces are under 0.02 eV/Å, at the k-point (¼, ¼, ¼). Charged cells have Kumagai and Oba's correction, with r²SCAN's static permittivity (a mean of 8.5), and the two cells are aligned by the potential at the atoms farthest from the cores. A charge counts only where our own test finds its carriers bound to the defect, and not spread through the cell or along a core. A carrier that only a hybrid's own relaxation would trap is missed.", "search": "At the core the learned potential PET-MAD made 55 relaxations, from unlike sites and from random leaps. At each charge of the main search another learned potential relaxed 34 starts. DFT relaxed 26 structures: the lowest of those and some sites picked for their strain or bonding, and at other charges its own lowest and some with a bond opened. The perfect crystal was searched likewise, with 9 in DFT. At the charge +1 in the perfect crystal, r²SCAN's lowest state is a triplet, but the energy in HSE06 is that of another structure (1 S + 3 Zn at 2.25–2.34 Å), which in r²SCAN has no net spin and lies 0.12 eV higher.", "known_errors": "This kind of calculation missed its small check against measurements. In Si, r²SCAN binds neutral O 44% and neutral B 90% more strongly than measured, and neutral Au 53% more weakly, though measurements average over sites. A weaker check of sites, mostly against images of nitride alloys, passed with 9 of 10: in eight cases in GaN, AlN and diamond (four from one experiment) r²SCAN puts the solute on the observed side of the core, as its size alone would, and in GaN it picks the dislocation that gathers more Al, but not the one that gathers more Mg. Binding energies in other hosts, and the charge levels, are unchecked. In 15 repeats, a cell with 1.8 times the atoms changed r²SCAN's binding by 0.025 eV (3%) on average, and by up to 0.08 eV (20%) for a charged dopant in GaAs. In 5, a longer line changed it by 0.016 eV (1%) on average. In 29 random cases, two searches from different seeds, one twice as wide and neither with exchanges of atoms, gave main values within 0.05 eV in 25. For a vacancy and an interstitial in SiC they differed by 0.6 and 0.7 eV (19 and 66%). In 6 cases the energy at some charge differed by over 0.1 eV, so the other charges and the levels are less sure. On 67 bindings in 14 semiconductors, r²SCAN in VASP differed by 0.024 eV (2%) on average, and at most by 0.18 eV (43%), for Cu in InP. That leaves out five in which VASP ended in another spin state, and those in which it gave no value. In 58 tests of r²SCAN, PBEsol and RPBE on small cells, these settings gave forces within 0.5% of those at 600 eV with the default cores.", "doubts": ["A charged defect's binding here includes the electrostatic potential of a charged line, which depends on the distance to the other core, and in a real crystal on its screening."], "charge": {"at_the_core": 1, "in_the_perfect_crystal": -1}, "binding_energy_eV": {"r²SCAN": 0.68, "HSE06": 1.17, "dielectric-dependent r²SCAN hybrid": 0.95}, "agreement": "All find attraction. They span 0.49 eV, or 52% of their mean size.", "by_charge": {"+3": {"r²SCAN at the core": "2 S + 2 Zn at 2.15–2.45 Å, 0.0 μB, but not stable while the clean core is neutral, so the core itself may hold these carriers", "r²SCAN in the perfect crystal": "leaves holes in a band"}, "+2": {"r²SCAN at the core": "1 S + 2 Zn at 2.15–2.39 Å, 1.0 μB, but not stable while the clean core is neutral, so the core itself may hold these carriers", "r²SCAN in the perfect crystal": "not calculated"}, "+1": {"r²SCAN at the core": "1 S + 3 Zn at 2.22–2.36 Å, 0.0 μB", "r²SCAN in the perfect crystal": "4 Zn at 2.31–2.39 Å, 2.0 μB", "binding_eV": {"r²SCAN": 2.96, "HSE06": 3.19}}, "0": {"r²SCAN at the core": "3 Zn at 2.25 Å, 1.0 μB", "r²SCAN in the perfect crystal": "4 Zn at 2.31–2.34 Å, 1.0 μB", "binding_eV": {"r²SCAN": 0.63}}, "−1": {"r²SCAN at the core": "4 Zn at 2.26–2.30 Å, 0.0 μB", "r²SCAN in the perfect crystal": "4 Zn at 2.26 Å, 0.0 μB", "binding_eV": {"r²SCAN": -0.29, "HSE06": -0.31}}}, "charge_levels": {"about": "Transitions between the charges that count, in eV above the perfect crystal's valence edge, so with no shallow, hydrogen-like ones. HSE06 has only the charges that r²SCAN makes stable, or nearly so, in or near its gap, at the core or in the crystal. The core's are given only within the window in which the clean core stays neutral, as judged by the clean array's bands and by opening or forming a bond to trap two carriers, with like trials of one.", "r²SCAN": {"crystal's_gap": 2.71, "in_the_perfect_crystal": {"0/−1": 0.46}, "window": [0.99, 2.47], "at_the_core": {"+1/−1": 1.84}, "binding_eV_with_the_Fermi_level_at_the_window's_ends": [1.41, -0.29]}, "HSE06": {"crystal's_gap": 3.38, "in_the_perfect_crystal": {"+1/0": 0.56, "0/−1": 0.8}, "window": [1.42, 3.14], "at_the_core": {"+1/−1": 2.43}, "binding_eV_with_the_Fermi_level_at_the_window's_ends": [1.71, -0.31]}}, "by_place": {"about": "r²SCAN's binding at each unlike place that it relaxed, with the charge −1 there and in the perfect crystal. It leaves out 3 where the defect didn't hold that charge or the other dislocation changed, which may be lower.", "columns": ["x from the core's middle (Å)", "y", "the clean site's volume (% over the crystal's)", "nearest atoms", "binding (eV)"], "rows": [[-9.4, -9.4, 0.1, "4 Zn at 2.26–2.27 Å", 0.0, "between the dislocations"], [2.2, 3.0, 2.2, "4 Zn at 2.26–2.30 Å", -0.29], [-1.3, 3.0, 4.0, "4 Zn at 2.26–2.29 Å", -0.31], [1.5, -3.3, -2.3, "4 Zn at 2.24–2.28 Å", -0.6], [0.3, -0.1, 10.1, "4 Zn at 2.23–2.33 Å", -0.8]]}, "structures_in_r²SCAN": {"about": "Of the main states. Atoms are given in Å from the guest, with z along the line, and at the core y normal to {111}. The crystal's nearest neighbours are 2.33 Å apart. A Löwdin charge depends on its basis, and suits only a comparison of the two places.", "clean_core": {"period_ang": 3.81, "in_7.62_ang_of_line": {"rings_of_3_4_5_or_7_atoms": {}, "atoms_without_their_four_usual_neighbours": {"S bonded to 3 Zn": 2}}, "shortest_and_longest_bonds_ang": {"Zn–S": [2.24, 2.51]}, "least_and_greatest_bond_angle_deg": [86, 135]}, "at_the_core": {"ang_from_the_core's_middle": 0.5, "side": "level with its middle", "clean_site's_Voronoi_volume_percent_over_the_crystal's": 10.1, "clean_site's_neighbours": {"Zn": 3}, "electron's_potential_energy_at_the_clean_site_over_the_far_atoms'_eV": 1.51, "nearest_atoms": "1 S + 3 Zn at 2.22–2.36 Å", "ang_off_its_site": 1.25, "host_atoms_that_moved_over_0.3_bonds": 1, "Lowdin_charge_e": -0.83, "moment_added_to_the_cell_muB": 0.0, "charge_correction_eV": 0.1, "atoms": ["P 0.00 0.00 0.00", "S 0.07 -0.02 2.22", "Zn -2.06 0.95 -0.31", "Zn 0.06 -2.24 -0.61", "Zn 1.95 0.86 -1.01", "S 3.34 0.09 0.80", "Zn 2.18 0.91 2.61", "S 1.24 -3.16 1.17", "S -3.25 0.17 1.55", "S -1.73 3.29 0.02", "S -2.15 -3.01 -0.50", "Zn 0.10 -2.29 2.98", "S -3.12 0.19 -2.25", "S 1.74 3.19 -1.55", "Zn 0.55 3.93 0.29", "Zn -1.98 0.91 3.36", "S 0.07 0.05 -4.04", "S 1.13 -3.02 -2.56", "Zn -3.22 -2.16 1.40", "Zn 3.35 -2.22 0.98"]}, "in_the_perfect_crystal": {"nearest_atoms": "4 Zn at 2.26 Å", "ang_off_its_site": 0.0, "host_atoms_that_moved_over_0.3_bonds": 0, "Lowdin_charge_e": -1.49, "moment_added_to_the_cell_muB": 0.0, "charge_correction_eV": 0.09, "atoms": ["P 0.00 0.00 0.00", "Zn -1.07 0.75 -1.85", "Zn -1.07 0.75 1.85", "Zn 2.13 0.75 0.00", "Zn 0.00 -2.26 0.00", "S -0.01 0.01 -3.83", "S -0.01 0.01 3.83", "S 2.22 3.13 0.00", "S -2.21 -3.14 0.00", "S 3.33 0.01 -1.91", "S 3.33 0.01 1.91", "S -3.32 0.01 1.93", "S -1.11 3.13 1.93", "S -1.11 3.13 -1.93", "S -3.32 0.01 -1.93", "S 1.10 -3.14 -1.91", "S 1.10 -3.14 1.91"]}}, "run_times": ["r²SCAN relaxation of the host alone in the dipole's cell, with a search for lower electronic states, in our DFT code (576 atoms): 43 s on one H100.", "a search of a defect's sites and shapes, with the learned potential PET-MAD, 2 runs (576 atoms): 157 to 288 s each on 16 vCPUs (AMD EPYC).", "r²SCAN relaxation of the defect in the dipole's cell, with a search for lower electronic states, in our DFT code, 26 runs (576 atoms): 38 to 322 s each on one H100.", "relaxations with a learned potential, and not DFT, 9 runs (576 atoms): 4 to 12 s each on one shared H100.", "r²SCAN relaxation of the host after the guest has left, in the dipole's cell, with a search for lower electronic states, in our DFT code, 8 runs (576 atoms): 44 to 69 s each on one H100.", "HSE06 single point of the defect in the dipole's cell, with a search for lower electronic states, in our DFT code, 4 runs (576 atoms): 88 to 96 s each on one H100.", "HSE06 single point of the host alone in the dipole's cell, with a search for lower electronic states, in our DFT code (576 atoms): 93 s on one H100.", "r²SCAN relaxation of carriers that the clean core traps, in the dipole's cell, with a search for lower electronic states, in our DFT code, 7 runs (576 atoms): 48 to 412 s each on one H100.", "HSE06 single point of carriers that the clean core traps, in the dipole's cell, with a search for lower electronic states, in our DFT code, 3 runs (576 atoms): 89 to 92 s each on one H100.", "dielectric-dependent r²SCAN hybrid single point of the defect in the dipole's cell, with a search for lower electronic states, in our DFT code (576 atoms): 128 s on one H100.", "dielectric-dependent r²SCAN hybrid single point of the host alone in the dipole's cell, with a search for lower electronic states, in our DFT code (576 atoms): 127 s on one H100.", "r²SCAN relaxation of the host alone in the perfect supercell, with a search for lower electronic states, in our DFT code (576 atoms): 36 s on one H100.", "r²SCAN relaxation of the defect in the perfect supercell, with a search for lower electronic states, in our DFT code, 9 runs (576 atoms): 38 to 260 s each on one H100.", "HSE06 single point of the defect in the perfect supercell, with a search for lower electronic states, in our DFT code, 4 runs (576 atoms): 88 to 147 s each on one H100.", "HSE06 single point of the host alone in the perfect supercell, with a search for lower electronic states, in our DFT code (576 atoms): 92 s on one H100.", "dielectric-dependent r²SCAN hybrid single point of the defect in the perfect supercell, with a search for lower electronic states, in our DFT code (576 atoms): 122 s on one H100.", "dielectric-dependent r²SCAN hybrid single point of the host alone in the perfect supercell, with a search for lower electronic states, in our DFT code (576 atoms): 130 s on one H100."]}